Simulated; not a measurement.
{"formula": "Sm2O2(CN2)", "space_group": "P-3m1", "property": "barrier to an ion's migration", "of": {"ion": "O", "charge": -2, "mechanism": "vacancy", "path": "the easiest"}, "method": {"name": "HSE06 in a supercell, on paths from nudged elastic bands in the learned potential PET-OMat", "program": "Our DFT code, with UPET 0.3.1 and ASE 3.30 for the paths", "known_error": "In our tests on 21 barriers of charged defects in insulators, nearly all of them vacancies, HSE06 missed the measured one by 0.16 eV on average and was too low in 17, where r²SCAN missed by 0.13 eV."}, "notes": ["The barrier is the least energy, above the lowest form of one isolated vacancy, at which the hops that were found join into an endless path. The energy to make the vacancy, its binding to other defects, and zero-point motion are left out.", "The supercell has 63 atoms and repeats every 10.6 Å, with the crystal's lattice held. The vacancy is made by removing O²⁻, against a uniform background charge, so no polaron goes with it. The lattice is r²SCAN's, and HSE06's own could give another barrier. The potential has no notion of charge, so its own energies may be those of another charge.", "The potential's own figures and the size corrections come from structures that the learned potential PET-OMat relaxed and DFT didn't. The potential was trained on PBE, and has no notion of charge.", "Each energy has its own size correction, for the strain between the defect and its periodic copies, which the potential finds in a cell of 252 atoms. By a sum over point charges, the charge's interaction with its copies makes the barrier too high by about 0.5 eV divided by the static permittivity, which wasn't calculated.", "HSE06 samples the supercell's whole zone with one special k-point.", "The search follows a limited number of forms and hops, and can miss a lower path.", "Fixed settings of the search for hops, unless a run says otherwise: BFGS relaxes the defect's forms to 0.015 eV/Å or for 150 steps, whichever comes first. Each hop is first relaxed halfway along, in up to 5 of the roomiest ways past the atoms in between. Only hops that may bear on a barrier, and a few more, get a band, by one of those ways. Another way gets one only if its middle lies below that band's top, so a lower way can be missed. A band starts with 5 to 9 images between its ends, and has springs of 1 eV/Å² and the improved tangent. FIRE moves it to 0.3 eV/Å or for 25 steps, and then, with its top image climbing and looser limits for the others, to 0.04 eV/Å or for 80 steps. A band that passes a resting place is split there. A top image that hasn't settled is then moved on its own, by BFGS. A hop is given up if its ends relax to other places, if over 0.12 eV/Å is left on its top image, or if an atom jumps over 2.2 Å between images. In a larger cell BFGS relaxes each form and saddle to 0.01 eV/Å or for 110 steps, with a saddle kept from moving along its unstable mode, or along its band if none is found. It counts as lost there if its fastest atom's distance to one of its 4 nearest neighbours changes by over 0.3 Å. Any band still running 120 minutes into the search is stopped, and so is any relaxation at 180 minutes.", "Fixed settings of the denser bands in PET-OMat: up to 12 hops that still have no saddle, and may decide the easiest path or the barrier that was asked for, get such bands from two starts, and keep the lower. Those have 7 to 35 images between their ends, whatever number the run has set, and springs of 5 eV/Å². FIRE moves them whole for up to 250 steps, and only then do their top images climb, by BFGS. They are given up 220 minutes into the search, and in this potential the search's other two limits on time are 180 minutes longer than usual.", "Fixed settings of DFT's correction of a hop: it takes up to 10 quasi-Newton steps, which start from the potential's force constants and move no atom over 0.2 Å. They end once the next is predicted to change the energy by under 0.02 eV, or 0.06 after the last that is allowed, and that change is added. A saddle whose first forces reach 0.15 eV/Å (rms) is also tested by a step off it, if any step is left. HSE06 takes its own such steps after the semilocal functional's, from that one's geometry and force constants wherever it has settled the cell.", "The remaining notes are on the crystal's structure and ground state.", "Sm is calculated as trivalent, with its 4f electrons held in the core, so their moment and levels are left out. Its PAW file is pslibrary's, regenerated with an added f projector that was set by agreement with VASP.", "Sm's empty 4f level may really lie below the conduction band, and narrow the gap.", "The gap in r²SCAN is usually too narrow, unless a real 4f level lies inside it."], "caution": "Some of these results are doubtful; see the notes after them.", "values": {"barrier_eV": 0.61, "path_crosses_the_crystal": "in the ab plane", "hops_calculated_in_DFT": [{"between": "two O sites", "length_Å": 2.79, "saddle_above_the_lowest_form_eV": 0.61}], "neighbours_of_the_moving_ion": {"at_the_limiting_saddle": "2 Sm at 2.15 Å and 4 O at 3.00 Å", "nearest_other_atom_there": "Sm at 3.33 Å", "nearest_Sm_there_had_they_not_moved": "1.85 Å", "nearest_Sm_when_it_is_on_its_lattice_site": "4 at 2.30 to 2.34 Å"}, "size_correction_in_the_barrier_eV": -0.07, "by_the_learned_potential_alone": {"barrier_eV": 0.73, "energies_along_the_limiting_hop_without_size_correction_eV": [0.0, 0.19, 0.62, 0.8, 0.62, 0.2, 0.01], "limiting_hop_bows_by_Å": 0.0}}, "structure": {"cell": {"a": 3.828, "c": 8.269}, "sites": [["Sm", "2d", "1/3", "2/3", 0.3207], ["C", "1a", 0, 0, 0], ["O", "2d", "1/3", "2/3", 0.6031], ["N", "2c", 0, 0, 0.1485]], "relaxed_in": "r²SCAN", "starting_structure": "a calculated one from the Materials Project"}, "ground_state": {"method": "r²SCAN", "program": "our DFT code", "energy_above_hull_meV_per_atom": 0, "magnetic_order_without_4f_moments": "none"}, "repeats": [{"of": "a search for hops corrected in HSE06", "report": ["It gave no result. No second code can treat these elements with HSE06."]}], "notes_on_the_results": {"notes": ["For comparison, r²SCAN by our DFT code puts the limiting saddle 0.60 eV above the same form of the vacancy, with the same correction for the cell's size, where HSE06 has 0.61.", "On the vacancy as r²SCAN had relaxed it, HSE06 found forces of 0.23 eV/Å (rms), and took 1 step, which moved atoms by up to 0.02 Å. On the saddle as r²SCAN had relaxed it, HSE06 found forces of 0.24 eV/Å (rms), and took 1 step, which moved atoms by up to 0.02 Å.", "Of 2 candidate hops, the potential has a finished band for 1. Those with no finished band include one of 3.83 Å along a, whose roughly relaxed middle lies at 2.70 eV.", "In the supercell the potential has 0.80 eV for the saddle that limits its own easiest path, and on the same structures, with no atom moved, a second potential, MACE-MPA-0, has 0.86 eV."]}, "run_times": {"this_property": ["Our DFT code, HSE06 single point, 6 runs: from 9 s (7 atoms, 36 k-points) to 1.9 min (62 atoms, 1 k-point, charged cell) on 16 vCPUs (AMD EPYC), summing to 8.3 min.", "Our DFT code, r²SCAN single point, 6 runs: from 5 s (7 atoms, 36 k-points) to 19 s (62 atoms, 1 k-point, charged cell) on 4 vCPUs (AMD EPYC), summing to 98 s.", "The learned potential PET-OMat, relaxations and nudged elastic bands for a vacancy's hops, then single points of the smaller cell in MACE-MPA-0 (62 atoms, at least 1 path, minima and saddles relaxed again with 251 atoms): 3.1 min on 16 vCPUs (AMD EPYC).", "The learned potential PET-OMat, finite-difference Hessian to precondition DFT's steps, 2 runs (62 atoms): 71 to 72 s each on 4 vCPUs (AMD EPYC).", "Together these used 3.3 vCPU-hours."]}}